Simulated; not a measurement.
{"step": "CH2C(CH)N* → CH2CCH* + N*", "face": "NiSi(010)", "about": "Part of a network of reactions for the thermal atomic layer deposition of NiSi on itself. The slab was cut from the crystal at rev-vdW-DF2's lattice (a = 5.156, b = 3.364, c = 5.600 Å), and is 6.7 Å thick, with its lowest 40% of atoms held and Ni and Si outermost. In rev-vdW-DF2 its surface energy is 16% above that of the lowest face that was tried, (111), at chemical potentials midway between those of the film's equilibria with its two neighbouring solids. In rev-vdW-DF2's tests of this slab with Cl, CO and an adatom, a finer k-mesh than the energies' moved an energy of adsorption by up to 0.01 eV (0.9%), a wider cell (where the site was the same) by 0.05 eV (3.9%), and more held layers by 0.03 eV (2.3%), where the percentages are of those energies' mean size. Large adsorbates in the wide cell also shift the top atoms sideways, by up to 0.5 Å, which those tests don't cover. ", "method": "Plane-wave PAW DFT in our DFT code. rev-vdW-DF2 made the structures and vibrations, from starts that learned potentials proposed, and r²SCAN+rVV10, optB88-vdW and RPBE are single points on those structures. optB88-vdW is close kin to rev-vdW-DF2, so their agreement shows little, and RPBE has no dispersion, so it binds large fragments too weakly. A star marks what is adsorbed. Each fragment is alone in its cell on a clean face, where a film that grows is crowded and rough. Energies are electronic, with no zero-point energy unless they say so. The slab is Ni40Si40, with its lowest 32 atoms held, in a cell of 1.16 nm² by 22.5 Å, with a dipole correction. Its k-mesh is 2×2 shifted for structures and 3×3 shifted for energies, which are extrapolated from a Gaussian smearing of 0.2 eV. Each energy had a search for lower electronic states. rev-vdW-DF2's also tested for a magnet, and the other methods have spin only where it found one. Wavenumbers are with the slab held still, so by the reduced mass the stretch of a bond to one of its atoms is too low, by up to about half where that atom is much the lighter. Reactants and products are each at their lowest found, and apart, from runs that aren't among those timed here. Atoms count as bonded within 1.22 times the sum of their covalent radii plus 0.1 Å, and hollows of different stacking aren't told apart.", "search": "The learned potential PET-MAD began 18 scans and 40 guesses with the bonds half made, and refined the lowest, which it also tried at 24 other places. Another learned potential climbed from 32 copies of the lowest tops. DFT tried 2 of the lowest paths, and a lower one may exist. Moves between sites and conformers are taken to be faster than the step. One calculator jumped between all these structures, which is the likely cause of any warning on its trajectory's energy.", "known_errors": ["Against 15 barriers of small molecules on Ru, Rh, Ir and NiAl, derived from measurements (three are those of functionals that match molecular beams, one of them RPBE), the mean absolute error was 0.41 eV (46% of the mean size) in rev-vdW-DF2, 0.50 (55%) in r²SCAN+rVV10, 0.35 (39%) in optB88-vdW and 0.16 (18%) in RPBE. On average rev-vdW-DF2 put the 7 from the gas 0.56 eV (77%) too low, the 5 splittings on the surface 0.29 eV (31%) too low and the 3 recombinations 0.28 eV (22%) too high. In rev-vdW-DF2, 29 differences between them of over 0.2 eV (0.87 on average) were 58% off, and 86% had the right sign. So rev-vdW-DF2 missed our pass mark (0.2 eV and 25%, with differences under 50% off and 85% right in sign). RPBE met it. Trends between faces are barely tested. No measured case had a halogen, a precursor or a large ligand, or was on Mo or a silicide.", "A random 162 steps were searched again on PET-MAD alone, about three times as hard and from another seed. In rev-vdW-DF2 its top was over 0.1 eV lower (about 14% of a typical barrier) in 24, and that much higher in 11. Only 10 of the lower ones were converged saddles that lead to the products, and those were at most 0.5 eV lower.", "As a test of the program alone, VASP made r²SCAN+rVV10 single points on the same structures for 1099 steps of smaller fragments without spin. Its barriers differed from our DFT code's by a mean 0.004 eV (0.6% of their mean size), and by at most 0.03."], "outcome": "The top is a saddle that was converged on DFT's forces, with a negative curvature along its mode. DFT relaxations from its two sides gave the structures before and after it. Those could stop at 0.05 eV/Å, so either may be a shelf and no true minimum.", "top_above_the_reactants_eV": {"rev-vdW-DF2": 1.38, "r²SCAN+rVV10": 1.48, "optB88-vdW": 1.34, "RPBE": 1.33, "range": "0.15 eV, 11% of their mean size (0.14 eV without RPBE)"}, "reaction_energy_eV": {"rev-vdW-DF2": -0.86, "r²SCAN+rVV10": -1.09, "optB88-vdW": -0.89, "RPBE": -0.83, "range": "0.26 eV, 28% of their mean size (0.23 eV without RPBE)", "signs": "agree"}, "rates": {"about": "By transition-state theory, at kT/h over the highest in free energy of the top and the two sides, with no tunnelling, diffusion or count of equivalent paths. Where two fragments meet, a constant is per site, and is to be multiplied by both coverages. The adsorbate's atoms vibrate harmonically on a rigid slab, with imaginary modes and those under 50 cm⁻¹ raised to that, which understates the entropy of what is loosely bound.", "°C": [200, 300, 400], "forward": {"rev-vdW-DF2_zero_point_change_to_the_top_eV": -0.09, "rev-vdW-DF2_prefactor_over_the_top_at_300_°C_per_s": "2.0e+13", "log10_rate_constant_per_s": {"rev-vdW-DF2": [-0.6, 1.9, 3.7], "r²SCAN+rVV10": [-1.6, 1.1, 3.0], "optB88-vdW": [-0.1, 2.3, 4.0], "RPBE": [0.0, 2.4, 4.1], "range": [1.6, 1.3, 1.1], "range_without_RPBE": [1.5, 1.2, 1.0]}}, "backward": {"rev-vdW-DF2_zero_point_change_to_the_top_eV": -0.05, "rev-vdW-DF2_prefactor_over_the_top_at_300_°C_per_s": "2.0e+13", "log10_rate_constant_per_s": {"rev-vdW-DF2": [-10.2, -6.0, -3.1], "r²SCAN+rVV10": [-13.6, -8.8, -5.5], "optB88-vdW": [-10.0, -5.9, -3.0], "RPBE": [-9.3, -5.3, -2.4], "range": [4.3, 3.5, 3.1], "range_without_RPBE": [3.6, 2.9, 2.5]}}}, "in_rev-vdW-DF2": {"apart": {"CH2C(CH)N*": "C to 1 Ni and 1 Si; C to 1 Ni (×2); N to 2 Si", "CH2CCH*": "C to 1 Ni and 1 Si; C to 1 Si (×2)", "N*": "N to 2 Ni and 2 Si"}, "along_the_path": {"before": {"eV_against_the_top_on_the_structures_mesh": -1.39, "parting_C3–N7_Å": 1.42, "bonded": "C to 1 Ni and 1 Si; C to 1 Ni (×2); N to 2 Si"}, "top": {"eV_against_the_top_on_the_structures_mesh": 0.0, "parting_C3–N7_Å": 2.19, "bonded": "C to 1 Ni and 1 Si; C to 1 Ni (×2); N to 2 Si"}, "after": {"eV_against_the_top_on_the_structures_mesh": -0.65, "parting_C3–N7_Å": 3.0, "bonded": "C to 1 Ni and 1 Si; C to 2 Ni; C to 1 Ni; N to 2 Ni and 2 Si"}}, "at_the_top": {"bonds_to_the_slab_Å": {"C1–Si(s)": [1.88], "C1–Ni(s)": [2.19], "C3–Ni(s)": [1.97], "C4–Ni(s)": [2.11], "N7–Si(s)": [1.75, 1.75]}, "own_bonds_Å": {"C1–H2": 1.1, "C1–C3": 1.38, "C3–C4": 1.38, "C4–H5": 1.09, "C4–H6": 1.09}, "bader_charge_e": -2.54, "bader_charges_e": {"C1": -0.73, "H2": 0.06, "C3": -0.16, "C4": -0.07, "H5": 0.06, "H6": 0.07, "N7": -1.76}, "work_function_eV": {"clean": 5.01, "with_it": 4.59}, "d_band_centre_of_the_bonded_atoms_when_clean_eV": -1.77, "largest_move_of_a_slab_atom_Å": 0.44, "wavenumbers_cm-1": "363i 196 219 237 277 323 401 451 599 641 728 745 812 940 983 1125 1375 1536 2995 3029 3124", "structure_Å": "C1 0.00 0.00 1.52; H2 0.01 0.56 2.47; C3 0.20 -1.37 1.60; C4 0.83 -2.37 2.31; H5 1.78 -2.16 2.81; H6 0.27 -3.23 2.68; N7 -1.41 -2.60 0.77; Si(s) -0.58 0.90 -0.02; Ni(s) 1.61 0.06 0.04; Ni(s) 1.11 -2.44 0.22; Si(s) -0.75 -4.07 0.10; Si(s) -2.71 -1.70 0.02"}}, "run_times": ["a search for a fragment's poses with the learned potential PET-MAD (87 atoms): 656 s on 16 vCPUs (AMD EPYC).", "a search for a step's saddles with the learned potential PET-MAD (87 atoms): 345 s on 16 vCPUs (AMD EPYC).", "rev-vdW-DF2 search for a saddle and its ends in our DFT code, with the learned potential PET-MAD choosing the steps (87 atoms): 829 s on 16 vCPUs (AMD EPYC).", "rev-vdW-DF2 relaxation of a slab in our DFT code (80 atoms): 40 s on 16 vCPUs (Intel Xeon).", "rev-vdW-DF2 single point on a slab in our DFT code, with a search for lower electronic states, 3 runs (80 to 87 atoms): 25 to 874 s each on 16 vCPUs (AMD EPYC, Intel Xeon).", "r²SCAN+rVV10 single point on a slab in our DFT code, with a search for lower electronic states, 2 runs (80 to 87 atoms): 243 to 355 s each on 16 vCPUs (Intel Xeon).", "optB88-vdW single point on a slab in our DFT code, with a search for lower electronic states, 2 runs (80 to 87 atoms): 48 to 130 s each on 16 vCPUs (Intel Xeon).", "RPBE single point on a slab in our DFT code, with a search for lower electronic states, 2 runs (80 to 87 atoms): 28 to 35 s each on 16 vCPUs (AMD EPYC).", "searches for saddles and their ends with a learned potential, and not DFT (87 atoms): 15 s on one shared H100.", "rev-vdW-DF2 force constants of an adsorbate by finite differences in our DFT code, 2 runs (87 atoms): 502 to 842 s each on 16 vCPUs (AMD EPYC)."]}